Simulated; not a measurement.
{"formula": "LaNpCl6", "space_group": "P-6", "property": "magnetic ground state among collinear orders", "method": {"name": "r²SCAN+U (U = 1 eV on Np)", "program": "dft", "known_error": "Our tests don't give its error for the magnetic order of a compound of Np or Pu, and it can choose the wrong order, or give one to a crystal that really has none."}, "notes": ["The moments are spins alone, and a site's is that within a sphere whose radius is about 0.4 of its atom's shortest bond.", "The values with spin–orbit coupling rest on a further run, with no atom moved and the spins started along c. All the others leave it out. A small change in an actinide's spin doesn't show that the coupling matters little.", "The moments on neptunium are the spins alone, without the orbital moment, which opposes the spin and is usually as large or larger. The real moments on neptunium, and their order, may be quite different, or they may vanish.", "With spin–orbit coupling a gap in r²SCAN+U is usually too narrow, so it needn't be nearer the real one than the gap without."], "caution": "Some of these results are doubtful; see the notes after them.", "structure": {"cell": {"a": 7.511, "c": 4.343}, "sites": [["La", "1a", 0, 0, 0], ["Np", "1d", "1/3", "2/3", 0.5], ["Cl", "3j", 0.0575, 0.4219, 0], ["Cl", "3k", 0.2785, 0.2505, 0.5]], "relaxed_in": "r²SCAN+U (U = 1 eV on Np)", "starting_structure": "a calculated one from the Open Quantum Materials Database"}, "values": {"magnetic_order": "ferromagnetic", "kind_of_order_is_decided_in_this_method": false, "net_moment_μB_per_formula_unit": 4.0, "magnetisation_T": 0.22, "site_moments_μB": {"Np": 3.79}, "with_spin_orbit": {"sizes_of_spin_moments_μB": {"Np": 3.66}, "net_spin_moment_μB_per_formula_unit": 3.88}, "without_it_on_the_same_k_points": {"sizes_of_spin_moments_μB": {"Np": 3.79}, "net_spin_moment_μB_per_formula_unit": 4.0}, "list_of_orders": [{"order": "spins opposed in all of the Np–Np pairs at 4.34 Å and 2/3 at 7.51 Å", "energy_meV_per_magnetic_atom": -0.2}, {"order": "spins opposed in all of the Np–Np pairs at 4.34 Å and none at 7.51 Å", "energy_meV_per_magnetic_atom": -0.2}, {"order": "parallel spins", "energy_meV_per_magnetic_atom": 0}, {"order": "spins opposed in none of the Np–Np pairs at 4.34 Å and 2/3 at 7.51 Å", "energy_meV_per_magnetic_atom": 0.0}]}, "ground_state": {"method": "r²SCAN+U", "program": "dft", "energy_above_hull_meV_per_atom": 1}, "notes_on_the_results": {"notes": ["By their coarse meshes of k-points, the list's energies can be several meV off.", "The lowest orders that were compared lie within 1 meV per magnetic atom of each other, so in this method the crystal would order only below about 10 K, if at all, unless other pairs of spins couple more strongly.", "The magnetic order is undecided, since the lowest states are too close to rank with confidence. One of them has opposed spins and no net moment, and the values are for another.", "No state is clearly lower than this one, of those found from four collinear starts. The list's distances and energies, per Np, are from rougher runs with fewer k-points, on the structure relaxed from parallel spins. With the full k-points, and relaxed only where that promised a gain, the best other state lies 0.2 meV per Np lower. That is so slight that parallel spins are shown by convention. The gap depends on the order: in r²SCAN+U and on the same k-points, another state, with opposed spins and no net moment, has a gap that is 0.13 eV wider.", "An order of the f orbitals shifts atoms by up to 0.02 Å, which is averaged out in the structure that is given.", "The electrons with a U may settle in several states, and this is the lowest that a search found in this cell. The orbitals with a U have less symmetry than the starting structure, and the atoms were free to follow. A run that starts from free atoms' orbitals, with high parallel spins, ends instead in another insulating state. That lies 25 meV per atom above the lowest state that a search of the orbitals finds, with both on a starting guess that a learned potential had relaxed and DFT hadn't."]}}